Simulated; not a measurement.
{"formula": "MoCo2B4", "space_group": "Immm", "property": "Seebeck coefficient against doping and temperature", "of": {"carriers": "electrons"}, "method": {"name": "Boltzmann equation at a constant relaxation time, on r²SCAN's bands with spin–orbit coupling", "program": "The DFT code and BoltzTraP2 26.3.1", "known_error": "In our tests on six undoped semimetals at 300 K, it had the wrong sign in four, and missed the measured coefficients by 9 to 177 μV/K. In later tests with the DFT code on ScAs and WSi₂, whose bands overlap by over 1 eV, it had the right signs, and missed their small coefficients by up to 7 μV/K. Our only test on a doped crystal whose bands overlap by over 0.1 eV in r²SCAN was Cu₃SbSe₄, which is really a semiconductor, and there it missed measured coefficients by up to 340 μV/K."}, "notes": ["Each mass is that of one parabolic band with as many electrons and the same conductivity or Seebeck coefficient. Those are of the electrons alone, and count the undoped crystal's own among them.", "The values without an axis are for grains of all orientations side by side.", "While one sign of carrier conducts, the coefficient depends on how the relaxation time changes with energy, and not on its length. The second set of values has scattering in proportion to the density of states, which in doped crystals missed measurements by more, nearly always falling short, and sometimes had the wrong sign. Among undoped semimetals it had the measured sign in CoSi, NbP, NbAs, TaAs and ScAs, but on r²SCAN's bands not in Fe₂VAl.", "Doping only moves the Fermi level in the static crystal's bands, which is crude at 10²¹ per cm³. Phonon drag and polarons are left out, and whether the crystal can be so doped or so heated isn't calculated.", "The remaining notes are on the crystal's structure and ground state.", "r²SCAN puts the magnetic metals Cr, Fe and Co too low in energy beside many of their compounds, so one that has been made can seem unstable, most of all where that element is among its competing phases."], "caution": "Some of these results are doubtful; see the notes after them.", "values": {"seebeck_coefficient_microvolt_per_K": null}, "structure": {"cell": {"a": 3.013, "b": 3.045, "c": 12.366}, "sites": [["Mo", "2a", 0, 0, 0], ["Co", "4j", 0.5, 0, 0.1855], ["B", "4i", 0, 0, 0.425], ["B", "4j", 0.5, 0, 0.3477]], "relaxed_in": "r²SCAN", "starting_structure": "a calculated one from the Materials Project"}, "ground_state": {"method": "r²SCAN", "program": "dft", "energy_above_hull_meV_per_atom": 12, "magnetic_order": "none"}, "notes_on_the_results": {"notes": ["The interpolation misses further points by about 18 meV, which is more than our check allows. So the figures are only a guide, and aren't counted as this crystal's values.", "The undoped crystal's own electrons and holes change the coefficient by 10 μV/K or more up to 10²¹ per cm³ at 300 K, up to 10²¹ at 600 K and up to 10²¹ at 900 K, and the second set's often at heavier doping and lower temperature too. Those values hang on the overlap, and on giving electrons and holes the same relaxation time. r²SCAN can close a real gap.", "The bands have an overlap of 1.23 eV, against an overlap of 1.24 eV without spin–orbit coupling. A narrow gap or an overlap can change much with the method, and these results with it.", "Within 0.3 eV of their bottom, the conduction bands have minima at a point near k = (0.39, 0, 0.99) (2 valleys). Here k is in the reciprocal axes of the conventional cell. Valleys with a barrier of under 15 meV between them count as one.", "BoltzTraP2 interpolated the bands from 646 k-points that symmetry leaves distinct, and misses further points in and around the overlap by about 18 meV.", "If the real crystal has a gap, even HSE06 may leave it too narrow or closed, since the structure was relaxed without one, which can move the bonds that set it.", "The undoped values hang on the overlap, and the coefficient above all on the assumption that electrons and holes have the same relaxation time. At 900 K the two sets disagree even in its sign, so the bands alone don't settle it.", "The highest power factor is sought among the dopings of 10¹⁷ to 10²¹ per cm³ that give the coefficient the carriers' own sign, and leave the Fermi level within 0.5 eV of the overlap. At 300, 600 and 900 K it is still rising at one of those limits. At 300, 600 and 900 K its coefficient is under 100 μV/K in size, so the carriers' own conduction of heat would leave a poor thermoelectric."]}, "run_times": {"this_property": ["r²SCAN+SOC single point with band energies, 3 runs (7 atoms, 1,125 k-points): from 17 s (bands at 128 k-points) to 22 s (bands at 263 k-points) on 16 vCPUs (AMD EPYC), summing to 56 s.", "BoltzTraP2, band interpolation and Boltzmann transport (7 atoms, 9 bands, 646 irreducible k-points): 13 s on 4 vCPUs (AMD EPYC).", "BoltzTraP2, band interpolation and search for valleys (7 atoms, 9 bands, 646 irreducible k-points): 8 s on 4 vCPUs (AMD EPYC).", "Together these used 16 vCPU-minutes."]}}